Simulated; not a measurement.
{"formula": "TaNb9", "space_group": "P4/mmm", "property": "relaxed structure and formation energy", "method": {"name": "r²SCAN", "program": "dft", "known_error": "On alloys and other crystals with few anions or none in our tests, it missed measured formation enthalpies by 0.05 eV per atom and volumes by 1.5% on average. Its competing phases and elements may have used one too. Put on one zero, their energies agreed within 0.13 meV per atom in nine of ten, but about one magnetic run in fifty ended in another state."}, "notes": ["A learned potential took the relaxation's first steps, and DFT finished it. No distortion of lower symmetry was looked for, except any that an order of spins or orbitals brings, so the crystal may be unstable against one.", "The values with spin–orbit coupling rest on a further run, with no atom moved. All the others leave it out.", "The hull is built from a list of measured and predicted phases of these elements, in the same method. Most of those were relaxed by a learned potential and then loosely by DFT, which in a few left the potential's cell as it was.", "In our tests the cohesive energies of 22 transition metals missed by 0.4 eV per atom on average, and a compound carries its elements' errors in proportion.", "The states at the Fermi level are averaged over about 0.1 eV.", "A label such as Nb1 counts that element's sites, in the structure's order.", "The formation energy is relative to bcc Ta and bcc Nb.", "Our list of phases has no other structure of this formula, so none was compared."], "values": {"formation_energy_eV_per_atom": 0.0, "energy_above_hull_meV_per_atom": 2, "cohesive_energy_eV_per_atom": 6.58, "band_gap_eV": 0.0, "states_at_fermi_level_per_eV_per_atom": 1.38, "unenhanced_sommerfeld_coefficient_mJ_per_K2_per_mol_of_atoms": 3.26, "density_g_per_cm3": 9.37, "volume_Å3_per_atom": 18.02, "magnetic_order": "none", "formation_energy_with_spin_orbit_eV_per_atom": 0.0, "band_gap_with_spin_orbit_eV": 0.0, "states_at_fermi_level_with_spin_orbit_per_eV_per_atom": 1.39, "dimensions_of_bonding": 3, "is_polar": false, "nearest_neighbours_Å": {"Nb–Nb": 2.85, "Ta–Nb": 2.87}, "neighbours": {"Ta": "10 Nb (8 at 2.87 and 2 at 3.31 Å) and 4 Ta at 3.30 Å", "Nb1": "14 Nb (8 at 2.86, 4 at 3.30 and 2 at 3.31 Å)", "Nb2": "13 Nb (8 at 2.85 to 2.86 and 5 at 3.30 to 3.31 Å) and 1 Ta at 3.31 Å", "Nb3": "14 Nb (8 at 2.86, 4 at 3.30 and 2 at 3.31 Å)", "Nb4": "10 Nb (4 at 2.85, 5 at 3.30 and 1 at 3.33 Å) and 4 Ta at 2.87 Å", "Nb5": "14 Nb (8 at 2.86, 5 at 3.30 and 1 at 3.31 Å)"}, "lowest_mixture_of_other_formulas": [{"formula": "TaNb15", "space_group": "Cmmm", "share_of_atoms": 0.7, "formation_energy_eV_per_atom": -0.001, "structure_is_by_analogy": true}, {"formula": "Ta3Nb13", "space_group": "Amm2", "share_of_atoms": 0.3, "formation_energy_eV_per_atom": -0.003, "structure_is_from": "Alexandria"}], "energy_above_that_mixture_meV_per_atom": 2}, "measured": ["Measured on Nb0.9Ta0.1 (alloy, Im-3m): Sommerfeld coefficient 7.85 mJ/(K²·mol of atoms)."], "structure": {"cell": {"a": 3.301, "c": 16.536}, "sites": [["Ta", "1a", 0, 0, 0], ["Nb", "1d", 0.5, 0.5, 0.5], ["Nb", "2g", 0, 0, 0.1999], ["Nb", "2g", 0, 0, 0.4], ["Nb", "2h", 0.5, 0.5, 0.1006], ["Nb", "2h", 0.5, 0.5, 0.3]], "relaxed_in": "r²SCAN", "before_relaxation": {"source": "a guess, made by putting other elements into another crystal's structure, and relaxing or resizing it with learned potentials", "space_group": "P4/mmm", "cell": {"a": 3.315, "c": 16.576}, "sites": [["Ta", "1a", 0, 0, 0], ["Nb", "1d", 0.5, 0.5, 0.5], ["Nb", "2g", 0, 0, 0.2001], ["Nb", "2g", 0, 0, 0.4], ["Nb", "2h", 0.5, 0.5, 0.1004], ["Nb", "2h", 0.5, 0.5, 0.2999]]}}, "notes_on_the_results": {"notes": ["The relaxed crystal is itself among the listed phases, one built by analogy with a form of TaNb₄Mo₅.", "No lower state came from starting with parallel or opposed spins. The first, coarse run had moments, which died in the relaxation."]}, "run_times": {"relaxation_and_ground_state": ["The learned potential PET-MAD, first guess at the structure, which DFT may not use (10 atoms): 11 s on 4 vCPUs (AMD EPYC).", "r²SCAN single point, 24 runs (10 atoms): from 11 s (256 k-points, light settings) to 26 s (256 k-points, spin-polarised, light settings) on 4 vCPUs (AMD EPYC), summing to 6.5 min.", "r²SCAN relaxation, 3 runs (10 atoms, 4 steps): from 11 s to 14 s (both of those: 256 k-points, spin-polarised) on 16 vCPUs (AMD EPYC), summing to 36 s.", "r²SCAN single point with band energies (10 atoms, 288 k-points, bands at 141 k-points): 11 s on 16 vCPUs (AMD EPYC).", "r²SCAN single point with density of states (10 atoms, 98 k-points, 784-point k-mesh for the density of states): 11 s on 4 vCPUs (AMD EPYC).", "r²SCAN+SOC single point with density of states (10 atoms, 98 k-points, 784-point k-mesh for the density of states): 17 s on 16 vCPUs (AMD EPYC).", "Together these used 45 vCPU-minutes."]}}